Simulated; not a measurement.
{"formula": "Sr5Te4S", "space_group": "I4/mmm", "property": "band gap under pressure", "method": {"name": "r²SCAN+rVV10, from cells of slightly less and more volume with the shape and atoms relaxed, at 0 K", "program": "dft", "known_error": "In our tests of r²SCAN on nine mostly stiff crystals without moments, the gap's dE/d ln V was on average 1.0 eV from the measured one and its dE/dP 7 meV per GPa, though a soft crystal's error per GPa can be many times that."}, "notes": ["The slopes leave out spin–orbit coupling, which can change them.", "The remaining notes are on the crystal's structure and ground state.", "The gap in r²SCAN+rVV10 is typically 20 to 30% too narrow, by our tests.", "With spin–orbit coupling a gap in r²SCAN+rVV10 is usually too narrow, so it needn't be nearer the real one than the gap without."], "structure": {"cell": {"a": 4.643, "c": 32.65}, "sites": [["Sr", "2a", 0, 0, 0], ["Sr", "4e", 0, 0, 0.2001], ["Sr", "4e", 0, 0, 0.407], ["Te", "4e", 0, 0, 0.0985], ["Te", "4e", 0, 0, 0.3025], ["S", "2b", 0, 0, 0.5]], "relaxed_in": "r²SCAN+rVV10", "starting_structure": "a calculated one from the Alexandria database"}, "values": {"gap_slope_with_pressure_meV_per_GPa": -66.0, "gap_slope_with_log_volume_eV": 2.53, "least_direct_gap_slope_with_log_volume_eV": 2.4, "hydrostatic_bulk_modulus_GPa": 38.4}, "ground_state": {"method": "r²SCAN+rVV10", "program": "dft", "energy_above_hull_meV_per_atom": 44, "band_gap_eV": 2.05, "band_gap_with_spin_orbit_eV": 1.78, "magnetic_order": "none"}, "notes_on_the_results": {"notes": ["With 2% less and more volume (steps of 0.02 in ln V), and the shape and atoms relaxed, the pressure changes by +0.80 and −0.74 GPa, which is a bulk modulus of 38.4 GPa. Each 1% of volume changes a by 0.33% and c by 0.33%.", "The r²SCAN+rVV10 gap changes by −52 meV when squeezed and by +49 meV when stretched, so dE/d ln V is 2.53 eV and dE/dP is −66.0 meV per GPa.", "The least direct gap changes by −49 meV when squeezed and by +47 meV when stretched, so its dE/d ln V is 2.40 eV and its dE/dP is −62.6 meV per GPa."]}, "run_times": {"this_property": ["r²SCAN+rVV10 relaxation in a fixed cell, 5 runs (10 atoms, 128 k-points): from 6 s (1 step) to 8 s (3 steps) on 16 vCPUs (AMD EPYC), summing to 36 s.", "r²SCAN+rVV10 single point with band energies, 3 runs (10 atoms, 25 k-points, bands at 24 k-points): 14 to 15 s each on 4 vCPUs (AMD EPYC), summing to 44 s.", "Together these used 13 vCPU-minutes."]}}